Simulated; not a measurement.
{"formula": "AgP3S6", "space_group": "P2/c", "property": "refractive index and optical absorption", "method": {"name": "r²SCAN+rVV10 by independent particles, moved to HSE06's gap, without excitons, local fields, phonons or spin–orbit coupling", "program": "dft", "known_error": "In our tests on 54 crystals with direct gaps over 1.2 eV, it missed the refractive index measured below the gap by 3% on average, while Abbe numbers were about a quarter too high, and absorption near the edge was often only half the measured."}, "notes": ["Local fields would lower the index and the absorption most for light polarised perpendicular to its chains.", "The onsets share the error of HSE06's gap. In our tests on 80 compounds of Cu or Ag, HSE06 missed the measured gap by 0.35 eV on average, and was usually too narrow.", "Coordinates of k are in the reciprocal axes of the conventional cell.", "The remaining notes are on the crystal's structure and ground state.", "r²SCAN+rVV10 puts Cu's and Ag's filled d levels too high, so such a compound's gap is typically 0.6 to 1.1 eV too narrow, and can close."], "structure": {"cell": {"a": 6.692, "b": 11.42, "c": 5.857, "beta": 104.94}, "sites": [["Ag", "2e", 0, 0.0472, 0.25], ["P", "2e", 0, 0.3805, 0.25], ["P", "4g", 0.1715, 0.2434, 0.7979], ["S", "4g", 0.2248, 0.2543, 0.4593], ["S", "4g", 0.2437, 0.3915, -0.0103], ["S", "4g", 0.2934, 0.0968, 0.9528]], "relaxed_in": "r²SCAN+rVV10", "starting_structure": "a calculated one from the Open Quantum Materials Database"}, "values": {"refractive_index_at_long_wavelengths": 2.7, "electronic_permittivity": 7.29, "refractive_index_at_589_nm": 2.98, "refractive_index_at_589_nm_by_polarisation": {"nearly perpendicular to the bc plane": 2.6, "along b": 2.91, "at 9° from c": 3.37}, "birefringence_at_long_wavelengths": 0.504, "birefringence_at_589_nm": 0.762, "abbe_number": null, "onset_of_direct_absorption_at_1_per_μm_eV": 2.76, "onset_above_band_gap_eV": 0.23, "onset_of_direct_absorption_at_10_per_μm_eV": 2.9, "direct_absorption_at_589_nm_per_μm": 0, "efficiency_of_an_ideal_solar_cell_0.5_μm_thick_by_direct_absorption_percent": 7.1}, "ground_state": {"method": "r²SCAN+rVV10", "program": "dft", "energy_above_hull_meV_per_atom": 44, "magnetic_order": "none"}, "notes_on_the_results": {"notes": ["Every transition is moved up by 0.70 eV, which makes the least direct gap 2.62 eV, as in HSE06. The band gap in HSE06 is 2.53 eV, and without phonons nothing is absorbed between the two.", "The transition across r²SCAN+rVV10's least direct gap, at a point near k = (0.3, 0, −0.36), is forbidden or nearly so: its Kane energy 2|p|²/m is under 0.01 eV. The first transition at that point whose mean Kane energy is 1 eV or more lies 1.10 eV higher.", "Some polarisation reaches 1 per μm at 2.74 eV, and at 2.88 eV all of them do, a spread of 0.14 eV. The first polarisation lies at 34° from c and the last along b, 90° apart.", "Up to 10 eV, the mean ε₂, smoothed, has peaks of 7.1 at 3.2 eV, 8.0 at 5.8 eV and 7.5 at 6.9 eV.", "The mean index rises by 0.3266 from 656 to 486 nm, for an Abbe number of 6.1, which doesn't count, since the crystal absorbs at or near those wavelengths.", "Sunlight (AM1.5G) offers 5.9 mA/cm² above the band gap of 2.53 eV, of which a film 500 nm thick on a mirror, with no reflection at its front, absorbs 3.5 by direct transitions. With only the radiative loss of a perfect absorber with that gap, a film's efficiency would be 7.1%."]}, "run_times": {"this_property": ["HSE06 single point with band energies (20 atoms, 24 k-points, bands at 9 k-points): 37 s on 16 vCPUs (AMD EPYC).", "r²SCAN+rVV10 single point with independent-particle optics (20 atoms, 40 k-points, 82 empty bands): 19 min on 4 vCPUs (AMD EPYC).", "r²SCAN+rVV10 single point with independent-particle optics (20 atoms, 40 k-points, 1 k-point for the optics, 33 empty bands): 19 s on 16 vCPUs (AMD EPYC).", "Together these used 89 vCPU-minutes."]}}